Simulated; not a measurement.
{"formula": "Fr2RbGdCl6", "space_group": "Fm-3m", "property": "relaxed structure and formation energy", "method": {"name": "r²SCAN+rVV10", "program": "dft", "known_error": "On compounds with a large volume per atom in our tests, it missed measured formation enthalpies by 0.06 eV per atom and volumes by 1.7% on average."}, "notes": ["DFT took every step of the relaxation. No distortion of lower symmetry was looked for, except any that an order of spins or orbitals brings, so the crystal may be unstable against one.", "The values with spin–orbit coupling rest on a further run, with no atom moved and the spins started along c. All the others leave it out.", "The hull is built from a list of measured and predicted phases of these elements, in the same method. Most of those were relaxed by a learned potential and then loosely by DFT, which in a few left the potential's cell as it was.", "Our list of phases has no other structure of this formula, so none was compared.", "Nearly all the compounds of Fr from which the hull is built are copies of like elements' compounds, so a missing competing phase is likelier than usual.", "Francium has no stable isotope, so this crystal is radioactive.", "The gap of a halide in r²SCAN+rVV10 is typically 25 to 35% too narrow, by our tests.", "With spin–orbit coupling a gap in r²SCAN+rVV10 is usually too narrow, so it needn't be nearer the real one than the gap without.", "r²SCAN+rVV10 can choose the wrong magnetic order, or give one to a crystal that really has none."], "caution": "Some of these results are doubtful; see the notes after them.", "structure": {"cell": {"a": 11.393}, "sites": [["Fr", "8c", 0.25, 0.25, 0.25], ["Rb", "4a", 0, 0, 0], ["Gd", "4b", 0.5, 0.5, 0.5], ["Cl", "24e", 0.2678, 0, 0]], "relaxed_in": "r²SCAN+rVV10", "before_relaxation": {"source": "a guess, made by putting other elements into another crystal's structure, with its cell estimated from like compounds, by learned potentials and a fit to DFT's volumes", "space_group": "Fm-3m", "cell": {"a": 11.752}, "sites": [["Fr", "8c", 0.25, 0.25, 0.25], ["Rb", "4a", 0, 0, 0], ["Gd", "4b", 0.5, 0.5, 0.5], ["Cl", "24e", 0.2708, 0, 0]]}}, "values": {"formation_energy_eV_per_atom": -2.478, "energy_above_hull_meV_per_atom": 25, "band_gap_eV": 4.66, "gap_is_direct": true, "least_direct_gap_eV": 4.66, "density_g_per_cm3": 4.05, "volume_Å3_per_atom": 36.97, "magnetic_order": "ferromagnetic", "kind_of_order_is_decided_in_this_method": false, "net_moment_μB_per_formula_unit": 7.0, "formation_energy_with_spin_orbit_eV_per_atom": -2.477, "band_gap_with_spin_orbit_eV": 4.51, "dimensions_of_bonding": 3, "is_polar": false, "nearest_neighbours_Å": {"Gd–Cl": 2.65, "Rb–Cl": 3.05, "Fr–Cl": 4.03}, "neighbours": {"Fr": "12 Cl at 4.03 Å [FrCl₁₂ cuboctahedron]", "Rb": "6 Cl at 3.05 Å [RbCl₆ octahedron]", "Gd": "6 Cl at 2.65 Å [GdCl₆ octahedron]", "Cl": "1 Gd at 2.65 Å, 1 Rb at 3.05 Å and 4 Fr at 4.03 Å"}, "lowest_mixture_of_other_formulas": [{"formula": "Fr3GdCl6", "space_group": "C2/c", "share_of_atoms": 0.667, "formation_energy_eV_per_atom": -2.502, "structure_is_by_analogy": true}, {"formula": "Rb2GdCl5", "space_group": "Pnma", "share_of_atoms": 0.267, "formation_energy_eV_per_atom": -2.562, "structure_is_from": "the Materials Project"}, {"formula": "RbCl", "space_group": "Pm-3m", "share_of_atoms": 0.067, "formation_energy_eV_per_atom": -2.282, "structure_is_from": "the Materials Project"}], "energy_above_that_mixture_meV_per_atom": 25}, "notes_on_the_results": {"notes": ["The formation energy is relative to bcc Fr (a calculated form, as the solid has never been made), bcc Rb, ferromagnetic hcp Gd and Cl₂ molecules.", "The RbCl in the mixture lies 5 meV per atom below its usual form, which is in space group Fm-3m (COD 9009736).", "The relaxed crystal is itself among the listed phases, one built by analogy with a form of Cs₂RbGdCl₆.", "The magnetic order is undecided, since the lowest states are too close to rank with confidence. The spins lie 8.1 Å or more apart and hardly couple, so they would be paramagnetic at all but the lowest temperatures.", "The band gap is direct, at Γ. Both edges of the gap belong to the minority spin."]}, "run_times": {"relaxation_and_ground_state": ["r²SCAN+rVV10 single point, 5 runs (spin-polarised): from 40 s (10 atoms, 3×3×3 k-mesh, light settings) to 2.2 min (20 atoms, 16 k-points, light settings) on 4 vCPUs (Intel Xeon), summing to 6.7 min.", "r²SCAN+rVV10 relaxation (10 atoms, 3×3×3 k-mesh, spin-polarised, 6 steps): 4.6 min on 4 vCPUs (Intel Xeon).", "r²SCAN+rVV10 relaxation, 3 runs (spin-polarised, 2 steps): from 18 s (10 atoms, 128 k-points) to 59 s (20 atoms, 64 k-points) on 16 vCPUs, summing to 1.9 min.", "r²SCAN+rVV10 single point with band energies (10 atoms, 128 k-points, bands at 22 k-points, spin-polarised): 34 s on 16 vCPUs (Intel Xeon).", "r²SCAN+rVV10 single point with band energies, 2 runs (10 atoms, spin-polarised): 32 s (16 k-points, bands at 7 k-points) and 2.2 min (128 k-points, bands at 2 k-points) on 4 vCPUs.", "r²SCAN+rVV10+SOC single point with band energies, 2 runs (10 atoms, 16 k-points): 97 s (bands at 7 k-points) and 4.2 min (with a search for the band edges over many further k-points) on 16 vCPUs (Intel Xeon).", "Together these used 3.1 vCPU-hours."]}}